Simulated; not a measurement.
{"formula": "C16H15N", "space_group": "P2_1", "property": "Bader charges", "method": {"name": "r²SCAN+rVV10, with Bader's analysis of the density", "program": "our DFT code", "known_error": "In our tests on over 100 crystals, our DFT code's and VASP's mean charges of an element differed by 0.01 e in the median, and by about 0.3 e at most, in perchlorates, where our DFT code's match a calculation with all the electrons."}, "notes": ["Sites are numbered by element in the order of the structure's list, and are given only where an element's atoms differ by 0.05 e or more.", "A Bader charge is not an oxidation state: in a salt it's usually smaller, and in an alloy it also counts how the atoms share the space.", "Our own script averages the atoms' charges, and gives any maximum of the density on a bond between two like atoms of a non-metal or metalloid to those atoms.", "The remaining notes are on the crystal's structure and ground state.", "In a crystal of molecules, the gap in r²SCAN+rVV10 was typically 35 to 45% narrower than by G₀W₀ in our tests."], "values": {"mean_charges_e": {"C": 0.02, "H": 0.07, "N": -1.33}, "charges_of_unlike_sites_e": {"C1": -0.01, "C2": -0.01, "C3": 0.42, "C4": -0.05, "C5": -0.05, "C6": -0.02, "C7": -0.08, "C8": 0.37, "C9": 0.0, "C10": -0.04, "C11": -0.04, "C12": -0.07, "C13": 0.0, "C14": -0.01, "C15": -0.04, "C16": -0.03, "H1": 0.46, "H2": 0.05, "H3": 0.05, "H4": 0.02, "H5": 0.03, "H6": 0.07, "H7": 0.03, "H8": 0.02, "H9": 0.02, "H10": 0.04, "H11": 0.01, "H12": 0.05, "H13": 0.05, "H14": 0.04, "H15": 0.06}, "mean_basin_volumes_Å3": {"C": 10.9, "H": 6.7, "N": 13.4}}, "structure": {"cell": {"a": 6.469, "b": 7.337, "c": 12.339, "beta": 98.42}, "sites": [["C", "2a", -0.0049, 0, 0.3012], ["C", "2a", 0.0581, 0.5577, 0.5994], ["C", "2a", 0.084, 0.0289, 0.495], ["C", "2a", 0.0927, 0.0339, 0.8376], ["C", "2a", 0.1038, 0.0656, 0.9491], ["C", "2a", 0.1517, 0.5339, 0.8027], ["C", "2a", 0.1886, 0.9117, 0.2988], ["C", "2a", 0.2523, 0.0234, 0.6675], ["C", "2a", 0.27, 0.0525, 0.7852], ["C", "2a", 0.2803, 0.9432, 0.4938], ["C", "2a", 0.2918, 0.1184, 0.0109], ["C", "2a", 0.3304, 0.8814, 0.3931], ["C", "2a", 0.386, 0.9418, 0.6042], ["C", "2a", 0.4071, 0.3576, 0.3583], ["C", "2a", 0.459, 0.1031, 0.8486], ["C", "2a", 0.4691, 0.1369, 0.96], ["H", "2a", 0.0351, 0.6621, 0.3758], ["H", "2a", -0.0349, 0.0482, 0.9878], ["H", "2a", 0.0536, 0.4909, 0.2098], ["H", "2a", 0.1037, 0.6548, 0.8447], ["H", "2a", 0.1563, 0.4188, 0.859], ["H", "2a", 0.2065, 0.6245, 0.5959], ["H", "2a", 0.2267, 0.868, 0.22], ["H", "2a", 0.3103, 0.5588, 0.7856], ["H", "2a", 0.2782, 0.447, 0.3721], ["H", "2a", 0.3001, 0.1449, 0.0979], ["H", "2a", 0.3875, 0.3244, 0.2711], ["H", "2a", 0.385, 0.6812, -0.0072], ["H", "2a", 0.3877, 0.2321, 0.403], ["H", "2a", 0.4035, 0.6213, 0.1909], ["H", "2a", 0.4781, 0.8134, 0.3885], ["N", "2a", 0.0692, 0.0723, 0.6011]], "relaxed_in": "r²SCAN+rVV10", "starting_structure": "a measured one from the Crystallography Open Database"}, "ground_state": {"method": "r²SCAN+rVV10", "program": "our DFT code", "energy_above_hull_meV_per_atom": 127, "magnetic_order": "none"}, "notes_on_the_results": {"notes": ["The remaining notes are on the crystal's structure and ground state.", "Its volume ends 7% smaller than in the measured structure from which it began. The calculation leaves out thermal and zero-point expansion."]}, "run_times": {"this_property": ["Our DFT code, r²SCAN+rVV10 single point with Bader charges (64 atoms, 75 k-points): 34 s on 16 vCPUs (Intel Xeon)."]}}